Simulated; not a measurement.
{"material": "amorphous Si₆₁Ti₁₈P₁₄Zr₇ oxide", "nominal_atomic_percent": {"O": 67.43, "P": 4.56, "Si": 19.87, "Ti": 5.86, "Zr": 2.28}, "how_its_cells_were_made": "The learned potential PET-MAD-S 1.6 cooled 6 melts of about 99 atoms (starting temperature 3600 to 4200 K) at 79 to 92 K/ps, with its pressure corrected to DFT's, to 45% of their starting temperature, and then to 300 K in a few ps. VASP, in r²SCAN+rVV10 without spin, then relaxed each glass's atoms and volume at 0 K. Springs kept the hot anions from pairing. So fast a quench leaves more disorder than a real glass has, and the composition may really crystallise or unmix.", "cell": "Number 3 of 6. One cell's values scatter about the glass's.", "atoms_in_the_cell": {"O": 69, "P": 6, "Si": 20, "Ti": 5, "Zr": 2}, "structure": {"method": "A learned potential's quench, last relaxed in r²SCAN+rVV10 by our DFT code.", "cubic_cell_side_angstrom": 11.369, "positions_angstrom": {"O": [[9.53, 2.36, 4.79], [3.02, 7.06, 2.33], [11.29, 11.16, 5.09], [0.43, 2.13, 6.39], [7.99, 7.25, 8.74], [11.34, 3.86, 10.76], [10.5, 7.68, 7.87], [1.73, 9.39, 2.04], [5.23, 4.61, 0.86], [1.25, 6.95, 6.76], [9.2, 4.81, 3.26], [10.95, 10.74, 10.26], [4.8, 2.24, 11.34], [0.61, 5.93, 9.18], [9.59, 1.26, 0.43], [2.95, 2.94, 1.4], [9.73, 8.48, 10.2], [7.18, 9.22, 3.06], [5.75, 3.0, 9.01], [0.29, 0.35, 2.67], [10.24, 9.56, 1.2], [3.63, 9.71, 8.11], [7.65, 5.68, 1.51], [5.5, 2.54, 2.45], [7.5, 0.17, 1.63], [8.17, 7.02, 4.03], [6.22, 6.51, 6.5], [2.01, 6.07, 4.41], [6.45, 10.22, 7.34], [7.69, 8.84, 5.71], [5.76, 7.2, 0.62], [5.26, 0.39, 9.54], [4.38, 1.63, 4.65], [0.93, 1.37, 0.07], [5.69, 4.03, 6.64], [8.35, 11.19, 5.99], [11.03, 3.76, 8.11], [10.14, 5.96, 1.25], [6.93, 5.45, 10.39], [9.64, 9.29, 4.0], [4.27, 2.0, 7.25], [7.02, 1.88, 4.51], [1.48, 8.4, 9.02], [1.01, 8.91, 4.88], [10.34, 6.08, 5.3], [5.55, 9.79, 1.15], [3.05, 0.5, 2.59], [3.47, 8.47, 0.19], [1.28, 5.27, 2.2], [5.56, 8.96, 10.03], [8.42, 10.56, 10.82], [1.89, 2.1, 3.99], [9.46, 5.26, 9.66], [9.52, 1.88, 7.47], [2.01, 11.03, 9.63], [1.04, 7.31, 0.63], [1.18, 10.24, 7.24], [0.12, 2.76, 2.24], [6.87, 1.93, 7.14], [7.88, 4.81, 5.51], [0.01, 7.39, 3.09], [5.67, 11.32, 3.33], [2.56, 11.09, 5.15], [8.78, 9.6, 7.86], [7.6, 4.82, 7.92], [7.26, 1.6, 10.7], [9.09, 3.71, 1.04], [0.23, 1.49, 8.85], [3.67, 4.72, 3.08]], "P": [[10.97, 2.27, 7.64], [5.55, 2.65, 7.48], [6.79, 5.18, 6.62], [7.81, 9.99, 6.72], [9.01, 5.01, 1.75], [2.59, 5.7, 3.01]], "Si": [[10.97, 4.7, 9.45], [1.2, 10.35, 5.65], [8.93, 5.73, 4.62], [2.32, 8.14, 1.27], [2.07, 9.83, 8.52], [0.24, 6.5, 1.78], [5.69, 1.54, 3.71], [0.66, 7.24, 8.23], [9.25, 8.25, 8.69], [0.7, 0.49, 10.08], [8.15, 0.59, 0.21], [5.76, 1.81, 10.16], [7.99, 5.71, 9.22], [9.87, 9.84, 11.06], [4.57, 3.17, 1.29], [3.03, 0.93, 4.19], [6.49, 10.44, 2.28], [6.32, 5.71, 0.49], [5.09, 8.6, 0.17], [8.22, 8.63, 4.13]], "Ti": [[5.23, 10.17, 8.75], [8.24, 1.7, 5.86], [10.72, 2.65, 0.64], [1.81, 1.62, 1.89], [0.61, 7.05, 5.06]], "Zr": [[11.29, 9.76, 2.91], [11.29, 1.65, 4.3]]}}, "density": {"method": "The volume that VASP's r²SCAN+rVV10 gave after the learned potential's quench.", "known_error": "It was 4% from the measured density (root mean square) in 45 oxide glasses and dense films.", "g_per_cm3": 2.57}, "thermal_conductivity": {"method": "Calculated by the harmonic theory of Allen and Feldman, in r²SCAN+rVV10 without spin, by our plane-wave PAW DFT code. That relaxed the cell's atoms again at its volume, to 0.003 eV/Å, and found its force constants by perturbation theory, at 500 eV and Γ. They were interpolated to 4×4×4 wavevectors, with the long-ranged forces of the Born charges. A mode's diffusivity sums its couplings to the others by the heat flux, and we gave that sum's delta function a Gaussian's standard deviation of 1.4 meV, which is four spacings of the lower half of the modes. The modes have Bose–Einstein statistics, and the structure is frozen at every temperature. Anharmonicity, the long free paths of sound waves, any electrons' heat and a film's interfaces are left out.", "known_error": "It usually reads low, and it failed its check on films. For about 55 bulk oxide glasses at room temperature, it gave a median 0.8 of the measured value, and 0.65 to 1.1 for eight in ten. About a quarter of those were measured as diffusivities, which we multiplied by our own heat capacities. For 19 oxide and nitride films the median was 0.8 too, but that range was 0.5 to 1.6, and it predicted the changes between one laboratory's films no better than assuming none. In–Zn and In–Ga–Zn oxides read 0.45 to 0.75, and no oxide of Hf or Zr could be checked. Other temperatures are nearly unchecked, and the cold values can be much lower still, as Si₃N₄'s was at 100 K.", "at_300_k_w_per_m_k": 0.814, "along_x_y_and_z_at_300_k_w_per_m_k": [0.746, 0.809, 0.887], "by_temperature_w_per_m_k": {"100 K": 0.423, "150 K": 0.577, "200 K": 0.682, "250 K": 0.758, "300 K": 0.814, "400 K": 0.892, "500 K": 0.941, "600 K": 0.973}}, "dielectric_response": {"method": "Perturbation theory in r²SCAN+rVV10 by our DFT code, on a shifted 2×2×2 mesh, with the ions' part from the harmonic modes at Γ. One soft mode can dominate that part in a cell.", "known_error": "These weren't themselves checked against measurements. In 356 oxide cells both constants were a median 2% above those of a method in VASP, whose static constant erred by about 25% against measured oxides. That one was 1.6 to 1.8 times too high for five of nine films with much La or Zr, and only 0.4 to 0.6 of the four highest measured constants, those of Nb₂O₅, SrTa₂O₆, LaLuO₃ and a bismuth borate.", "electronic_dielectric_constant": 2.56, "static_dielectric_constant": 5.89, "mean_born_charges_e": {"O": -1.76, "P": 3.72, "Si": 3.48, "Ti": 4.12, "Zr": 4.46}}, "run_times": ["r²SCAN+rVV10 relaxation, perturbation theory with a field and Allen–Feldman sums in our DFT code (102 atoms): 554 s on 16 vCPUs (AMD EPYC)."]}